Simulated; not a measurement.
{"series": "A film of a tetragonal (P4mm) perovskite-type crystal (001), 9 cation planes thick, ending in BO₂, at the polar bulk's lattice, between SrO-ended SrRuO₃(001) electrodes", "what_changes": "the film", "about": "These values are gathered from the members' own records, and the series may have further members that aren't given here. A pair of members is compared in the methods that have both. The methods disagree on it if two put it in opposite orders, each by more than any stated margin, and it's otherwise too close to tell if one is within that margin. Signs are counted likewise. A percentage is null where the mean size is within the margin. Agreement between methods doesn't show that they're right.", "quantities": [{"quantity": "the upward polarisation in the film's middle, as a share of the bulk's at the same strain, after relaxing from the upward state", "methods_and_checks": ["Each is a shorted, periodic stack at 0 K, relaxed in r²SCAN+rVV10 in VASP from one domain, with interfaces that the learned potential PET-MAD proposed. The other methods are single points on that structure. The electrodes are strained onto the film, by amounts and in cells that can differ between members. An alloy is one ordered arrangement. A stack with an electrode of pure Fe, Co or Ni has collinear spin, and any other has no spin, even if it's magnetic. The barriers' changes on switching also miss our mark. Eight are a mean of 0.7 eV (130%) from measured ones, which is worse than guessing no change. SrRuO₃'s screening length on BaTiO₃ is 2.1 and 3.4 times two measured ones. An electrode twice as thick moved two stacks' changes by 0.05 eV (14 and 10%). Faces of nearly the same energy can have very different barriers, and the search can miss a lower one. Between HfO₂, Hf₀.₅Zr₀.₅O₂ and ZrO₂ on one electrode, beyond the usual shift between those films, 30% of the barriers differed by over 0.25 eV (14% of their mean), and the worst by 2.5 eV, which can reverse the change on switching. So such a difference may come from the face that was found, and not from the film or electrode."], "members": [{"member": "BaTiO₃", "note": "Its cell has 16 Å², with an electrode strained by up to 1%. Polarised upwards: Its middle lost most of its polarisation across the film. It has doubts on spin and its thinness.", "r²SCAN+rVV10": 0.07}, {"member": "PbTiO₃", "note": "Its cell has 15 Å², with an electrode strained by up to 1%. Polarised upwards: Its middle lost most of its polarisation across the film. It has doubts on spin and its thinness.", "r²SCAN+rVV10": 0.01}]}]}